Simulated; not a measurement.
{"formula": "ZrI2", "space_group": "P2_1/m", "property": "effective masses", "method": {"name": "r²SCAN+rVV10 without spin–orbit coupling or phonons, as the bare bands' conductivity masses, averaged over each edge's carriers at 300 K", "program": "The DFT code and BoltzTraP2 26.3.1"}, "notes": ["The layers lie in the ab plane.", "A carrier's mass is the harmonic mean over directions.", "The distance to the next band is the least at one k-point, among the states within 0.1 eV of the edge.", "Values are capped at 50 mₑ. A heavier mass is only rough, and the interpolation's noise can make it far too light.", "Coordinates of k are in the reciprocal axes of the conventional cell."], "caution": "Some of these results are doubtful; see the notes after them.", "values": {"electron_mass_mₑ": 1.1, "electron_masses_by_direction_mₑ": {"along b": 0.44, "along a": 2.0, "normal to the ab plane": "over 50"}, "electron_mass_within_layers_mₑ": 0.72, "electron_density_of_states_mass_mₑ": 3.1, "effective_density_of_conduction_states_at_300_K_per_cm3": 1.4e+20, "conduction_bottom_at": "near k = (0.49, 0.14, 0.01)", "distance_to_the_next_conduction_band_eV": 0.04, "hole_mass_mₑ": 0.89, "hole_masses_by_direction_mₑ": {"at 13° from a": 0.75, "at 13° from the normal to the ab plane": 0.89, "along b": 1.1}, "hole_mass_within_layers_mₑ": 0.9, "hole_density_of_states_mass_mₑ": 1.3, "effective_density_of_valence_states_at_300_K_per_cm3": 3.8e+19, "valence_top_at": "near k = (0, 0.14, 0)", "distance_to_the_next_valence_band_eV": 0.2}, "structure": {"cell": {"a": 6.863, "b": 3.75, "c": 15.07, "beta": 95.69}, "sites": [["Zr", "2e", 0.1866, 0.25, 0.497], ["Zr", "2e", 0.6877, 0.25, 0.0034], ["I", "2e", 0.1032, 0.25, 0.1092], ["I", "2e", 0.3877, 0.25, 0.8533], ["I", "2e", 0.5547, 0.25, 0.3908], ["I", "2e", 0.9494, 0.25, 0.6466]], "relaxed_in": "r²SCAN+rVV10", "starting_structure": "a measured one from the Crystallography Open Database"}, "ground_state": {"method": "r²SCAN+rVV10", "program": "dft", "energy_above_hull_meV_per_atom": 0, "magnetic_order": "none"}, "notes_on_the_results": {"notes": ["Electrons, whose edge lies at a point near k = (0.49, 0.14, 0.01): 0.44 mₑ along b, 1.98 along a and 250 normal to the ab plane, with a harmonic mean of 1.07. Within the layers the mass runs from 0.44 mₑ along b to 1.98 along a, with a harmonic mean of 0.72. Their density-of-states mass, with all bands and valleys, is 3.12 mₑ. At the edge's own wavevector, the next band lies 0.05 eV higher. Among the states within 0.1 eV of the edge, that vertical distance falls to about 0.04 eV.", "The gap of these bands, 0.28 eV, is well under HSE06's with spin–orbit coupling, 0.65, so their edges may be other states than the real ones, or have other shapes.", "The remaining notes are on the crystal's structure and ground state.", "In r²SCAN+rVV10, a gap as narrow as this crystal's is often half the real one, or less."], "on_the_method": {"known_error": "These bands' gap is far from HSE06's, which our tests don't cover, and a light band's mass can then be off by a factor of two or more."}}, "run_times": {"this_property": ["r²SCAN+rVV10 single point with band energies, 5 runs (12 atoms, 60 k-points): from 14 s (bands at 46 k-points) to 84 s (bands at 320 k-points) on 16 vCPUs, summing to 2.8 min.", "r²SCAN+rVV10 single point with band energies (12 atoms, 60 k-points, bands at 2 k-points): 22 s on 4 vCPUs (AMD EPYC).", "BoltzTraP2, band interpolation and Boltzmann transport (12 atoms, 6 bands, 460 irreducible k-points): 6 s on 4 vCPUs (AMD EPYC).", "Together these used 47 vCPU-minutes."]}}